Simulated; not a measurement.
{"film": "amorphous In–Ga–Zn oxide (In:Ga:Zn = 5:1:6)", "defect": "an oxygen vacancy", "series": "Oxygen vacancies in amorphous In–Ga–Zn oxide (In:Ga:Zn = 5:1:6), from site to site", "method": "Plane-wave PAW DFT in our DFT code, at the one k-point (¼, ¼, ¼) and at the film's own fixed lattice. r²SCAN found the structures, with the middle of a smooth cutoff at 330 eV in the searches and then at 540 eV. HSE06, DD-PBE0 and HISS are single points at those structures, at 510 eV. DD-PBE0 has 1/ε∞ = 0.256 of exact exchange, by the film's calculated ε∞, and HISS is a double range-separated hybrid. An even number of electrons was relaxed without spin, and then tested for a lower magnetic state in r²SCAN, but in the hybrids only at saddles with a narrow gap. \"HSE06, relaxed\" is no single point, but has each structure converged again in HSE06. At each charge DFT relaxed starting structures about the site, and for a full shell that stayed there a learned potential proposed more. The lowest form at the site was taken, which needn't be the lowest in the cell. Where hops were searched, it then settled, step by step, into any lower minimum that it reaches with its electrons kept, either over less than 0.2 eV or, if that minimum is no hop away, by a way no higher than its lowest hop. Values are for the settled form unless they say otherwise. A vacancy lies at that O site of the perfect film which is left over when all O are matched to those by the least movement, so it can move while trapped electrons stay on some of the same metals. An ionised one often settles at another site, and its main level then includes that move. Annealing, which wasn't done, would let an ionised one find lower sites and the glass close up further about it, and so raise its levels. A formation energy has the Fermi level at the conduction edge, counts O from ½O₂ and H from ½H₂ at rest, and has Kumagai and Oba's correction for a charge's images. A level (q/q′) is the Fermi level at which those charges tie. Levels are counted from the same method's conduction edge in the perfect cell, with its atoms at rest, so a negative one is in the gap and a positive one in the band. That edge is at Γ, from a 2×2×2 mesh. Electrons that spread over more than a quarter of the atoms are the band's, and give no value. Atoms' shares and charges, lengths and harmonic wavenumbers are r²SCAN's. A free energy adds the ideal gas and three modes for each atom that comes or goes, and no other change in the film's vibrations or edges. To see whether the glass itself had relaxed, each full shell's form was undone, with any missing O put back in the best of up to 25 holes. A form one hop away wasn't, and may include such a gain. It's the end of one of the lowest few hops, and others may end lower. In, Ga and Zn count as bonded to O within 2.65, 2.35 and 2.5 Å, and to H within 2.45, 2.2 and 2.25. A bond to O is broken or made if it passes that by 0.15 Å on both sides. Coordinates are in Å from the O, the vacant site, the H or the middle of two H.", "film's_making": "The film is modelled by 7 cubic, periodic and stoichiometric cells of 162 atoms, with no surface and no hydrogen of their own. A learned potential cooled each from a melt, at 10 K/ps from 1,900 to 700 K, at no pressure. 1 more of this film's cells was dropped for beginning to crystallise. r²SCAN relaxed the cells to zero pressure, though a cube keeps a shear stress of about 1 GPa, and aged them: it put a vacancy (neutral, and +2) or a proton at each O, or a hydride beside each metal atom, relaxed, undid that and relaxed again, and kept any form that was over 0.04 eV lower with no O–O or metal–metal bond. A wider search can still find lower ones. A sputtered or ALD film isn't made so, and its structure may differ.", "known_errors": "At 34 sites r²SCAN's search was repeated with twice the effort and another seed. Of their 60 forms, 49 kept their energy within 0.05 eV. Seven came out lower, by up to 0.4 eV (about 30% of r²SCAN's gap), and four higher, by up to 0.75. Forms in five compositions were relaxed again in cells eight times as large, in r²SCAN at the lower cutoff and with no new search. Some bare vacancies then gave their electrons to the band, and fell by 0.4 to 1.5 eV (30% of r²SCAN's gap or more), so the small cell can hold forms that a film wouldn't. They were all three neutral ones whose filled level lay within 0.3 eV of the conduction edge, three of 13 from there to 0.7, and seven of nine at +1 within 0.6, but none of 13 deeper forms. With electrons kept at the defect, 39 levels moved by 0.05 eV (root mean square; 4% of that gap), and 81 formation energies by 0.06, but 20 others, in which more than five atoms move over 0.5 Å, by 0.18 (15%). At the same structures, 16 r²SCAN levels differed in VASP by 0.04 eV, and 40 formation energies by 0.07 (root mean squares; 3 and 5% of the gap). From each method's conduction edge, 29 levels lay on average 0.57 eV higher in r²SCAN than in the RPA with G₀W₀'s edge, and 0.40 higher in HSE06 (19 and 14% of G₀W₀'s gap). DD-PBE0's and HISS's differed from the RPA's by 2 and 5% of it (root mean squares), though their gaps are 17% wider. Where the ionised vacancy barely stays at its site, how far it settles depends on the search. ", "lab_check": "We found no measured thermodynamic level or formation energy of this defect in an amorphous film, so those and their trends with composition are unchecked. In crystalline ZnO, each method makes the vacancy deep, with no stable +1 charge, as is observed. Its filled level's depth there was 32% (1.0 eV) less than its absorption peak's energy in HSE06, which misses our bar of 0.8 eV, and 9 to 11% less in DD-PBE0 and HISS. With no bar set, 53 neutral vacancies' filled levels in amorphous InGaZnO₄ were compared with the mean optical depths of states in two sorts of transistor, which were put down to vacancies only by comparison with DFT. On average HSE06's were 17 and 31% too shallow, DD-PBE0's 36 and 13% too deep, and HISS's within 15%. HSE06's gap of amorphous InGaZnO₄ is 21% under measured ones, and DD-PBE0's and HISS's are 8 to 9% over.", "cell": {"atoms": "In30 Ga6 Zn36 O90", "side_Å": 12.73, "film's_density_g/cm³": 6.14}, "site": "cell 7, site 139 (InGaZn2), an O that was chosen at random, apart from its cell's others, but its defect then led to a lower form of the cell, in which it needn't be a typical one", "that_O_in_the_perfect_film": {"its_metals_(and_how_many_O_each_has)": "Ga at 1.84 Å (4 O), Zn at 1.92 Å (4 O), Zn at 1.96 Å (4 O), In at 2.46 Å (6 O)", "Bader_charge_e": -1.33, "electron's_potential_energy_over_the_mean_at_O_eV": -0.33, "atoms_within_3.5_Å_xyz": "O 0.00 0.00 0.00; Ga -0.53 -0.88 -1.53; Zn -1.12 0.09 1.55; Zn 1.64 0.95 0.52; In 1.09 -2.09 0.72; O 1.91 -0.45 1.90; O 0.69 -0.19 -2.67; O -0.04 -2.64 -1.13; O -0.64 -1.97 2.03; O -2.26 -0.49 -1.95; O -2.98 -0.35 1.10; O 1.32 2.64 1.33; O 3.10 0.73 -0.70; Zn 0.09 1.85 -2.72; O -0.40 0.68 3.26"}, "cell's_gap_eV": {"r²SCAN": 0.81, "HSE06": 1.91, "DD-PBE0": 2.66, "HISS": 2.79, "HSE06, relaxed": 2.0}, "calculated_static_permittivity_in_the_correction": 13.6, "charges": [{"charge": "+2", "starting_structures": "28, of which 8 went to another place or bonding", "film's_change": {"furthest_move": "O by 1.24 Å", "move_over_0.5_Å": "3 O, 1 Zn, 1 Ga and 1 In", "bonds_broken": "3 In–O and 2 Zn–O", "bonds_made": "3 In–O, 1 Ga–O and 3 Zn–O"}, "atoms_within_3.5_Å_xyz": "O 0.71 0.11 -1.47; Zn 1.60 0.94 0.25; Zn -1.33 0.17 1.80; Ga -0.51 -1.14 -2.06; O 1.92 -0.49 1.55; In 1.09 -2.24 0.58; O -0.62 -1.83 1.81; O -2.20 -0.45 -1.88; O 0.00 -2.72 -1.23; Zn 0.05 1.84 -2.49; O 1.30 2.53 1.27; O -3.09 -0.39 1.01; O -1.93 2.07 1.77; O 3.33 0.81 -0.63; O -0.27 0.42 3.45", "formation_energy_eV": {"r²SCAN": 3.19, "HSE06": 3.4, "DD-PBE0": 4.08, "HISS": 4.64, "HSE06, relaxed": 3.47}, "of_which_the_images'_correction_in_r²SCAN_eV": 0.33, "a_lower_form_one_hop_away": {"hop": "the vacancy moves", "barrier_in_r²SCAN_eV": 0.71, "formation_energy_eV": {"r²SCAN": 2.08, "HSE06": 2.24, "DD-PBE0": 2.92, "HISS": 3.38, "HSE06, relaxed": 2.29}}}, {"charge": "+1", "starting_structures": "5, of which 2 gave electrons to the conduction band", "trapped_electrons": {"of_the_highest_filled_level": "Zn with 3 O has 21% (and gains 0.30 e), Zn with 3 O has 20% (and gains 0.30 e)", "closest_of_those_metals": "Zn–Zn at 2.77 Å, against 3.07 in the perfect film"}, "film's_change": {"furthest_move": "Zn by 1.19 Å", "move_over_0.5_Å": "1 Zn, 1 O and 1 Ga", "bonds_broken": "2 Zn–O", "bonds_made": "1 Ga–O and 2 Zn–O"}, "trapped_electrons'_Kohn–Sham_level_eV": {"r²SCAN": -0.4, "HSE06": -0.92, "DD-PBE0": -1.62, "HISS": -1.46, "HSE06, relaxed": -0.9}, "formation_energy_eV": {"r²SCAN": 4.05, "HSE06": 4.04, "DD-PBE0": 4.39, "HISS": 4.72, "HSE06, relaxed": 4.07}, "of_which_the_images'_correction_in_r²SCAN_eV": 0.11}, {"charge": "0", "starting_structures": "32", "trapped_electrons": {"in_a_bond_whose_level_is_mixed_with_r²SCAN's_highest_valence_state,_or_lies_under_it": "Ga with 3 O (and gains 0.65 e), Zn with 3 O (and gains 0.36 e)", "closest_of_those_metals": "Ga–Zn at 2.65 Å, against 3.28 in the perfect film"}, "film's_change": {"furthest_move": "Ga by 0.45 Å"}, "atoms_within_3.5_Å_xyz": "Ga -0.46 -0.62 -1.18; Zn -0.93 0.03 1.34; Zn 1.37 0.84 0.42; O 1.87 -0.50 1.78; O 0.66 -0.12 -2.55; In 1.18 -2.26 0.73; O -0.02 -2.50 -1.07; O -0.57 -1.99 1.99; O -2.18 -0.43 -1.87; O -2.87 -0.32 1.10; O 2.97 0.72 -0.69; O 1.27 2.57 1.27; O -0.38 0.65 3.16; Zn 0.07 1.88 -2.74", "trapped_electrons'_Kohn–Sham_level_eV": {"HSE06": -1.8, "DD-PBE0": -2.52, "HISS": -2.46, "HSE06, relaxed": -1.76}, "formation_energy_eV": {"r²SCAN": 3.8, "HSE06": 3.65, "DD-PBE0": 3.67, "HISS": 4.15, "HSE06, relaxed": 3.64}, "a_lower_form_one_hop_away": {"hop": "the vacancy moves", "barrier_in_r²SCAN_eV": 1.3, "formation_energy_eV": {"r²SCAN": 3.7, "HSE06": 3.5, "DD-PBE0": 3.52, "HISS": 3.98, "HSE06, relaxed": 3.49}}}], "level_(+2/0)_from_the_conduction_edge_eV": {"r²SCAN": 0.31, "HSE06": 0.12, "DD-PBE0": -0.21, "HISS": -0.24, "HSE06, relaxed": 0.08}, "that_level_with_the_lower_forms_one_hop_away_eV": {"r²SCAN": 0.81, "HSE06": 0.63, "DD-PBE0": 0.3, "HISS": 0.3, "HSE06, relaxed": 0.6}, "stable_charge_at_the_conduction_edge,_before_any_hop": {"r²SCAN": "+2", "HSE06": "+2", "DD-PBE0": "0", "HISS": "0", "HSE06, relaxed": "+2"}, "those_methods_agree_on_it": false, "levels_with_every_charge_at_the_chosen_site_eV": {"(+2/+1)": {"r²SCAN": 0.86, "HSE06": 0.64, "DD-PBE0": 0.31, "HISS": 0.08, "HSE06, relaxed": 0.6}, "(+1/0)": {"r²SCAN": -0.24, "HSE06": -0.39, "DD-PBE0": -0.72, "HISS": -0.57, "HSE06, relaxed": -0.43}}, "correlation_energy_U_there,_the_second_electron's_level_less_the_first's_eV": {"r²SCAN": -1.1, "HSE06": -1.04, "DD-PBE0": -1.03, "HISS": -0.65, "HSE06, relaxed": -1.04}, "notes": ["Adding this defect and undoing it lowered the cell by 0.21 eV in r²SCAN, so the search began again from the lower cell, in which the chosen O may have moved, and all values are counted from that.", "At charge +1, in r²SCAN, the highest filled level lies over the conduction edge or within 0.6 eV of it, so in a larger cell the band may take its electrons.", "In DD-PBE0 and HISS, the other charge is the stable one after that hop."], "note_on_the_runs": "A run of rough relaxations has up to four, with the time of all and the steps of the longest.", "run_times": ["rough r²SCAN relaxations of a search, in our DFT code, 103 runs (161 to 162 atoms): 50 to 795 s each on 8 vCPUs (AMD EPYC, Intel Xeon).", "relaxations with a learned potential, and not DFT, 6 runs (161 atoms): 3 to 9 s each on one shared H100.", "r²SCAN relaxation and single point, in our DFT code, 6 runs (161 to 162 atoms): 135 to 470 s each on 8 vCPUs (AMD EPYC, Intel Xeon).", "single points in HSE06, DD-PBE0, HISS, with the search for lower states, in our DFT code, 3 runs (161 to 162 atoms): 36 to 45 s each on one H200.", "HSE06 relaxation and single point, in our DFT code, 3 runs (161 to 162 atoms): 19 to 20 s each on one H200.", "rough r²SCAN relaxations of a search, in our DFT code, 2 runs (161 atoms): 129 to 201 s each on 4 vCPUs (AMD EPYC, Intel Xeon).", "single points in HSE06, DD-PBE0, HISS, with the search for lower states, in our DFT code (161 atoms): 2,653 s on 16 vCPUs (AMD EPYC).", "HSE06 relaxation and single point, in our DFT code (161 atoms): 4,491 s on 16 vCPUs (Intel Xeon).", "the molecule O₂ in each method, in our DFT code (2 atoms): 66 s on one H200.", "r²SCAN force constants by finite differences, in our DFT code (162 atoms): 207 s on 8 vCPUs (AMD EPYC).", "single points in r²SCAN, HSE06, DD-PBE0, HISS, with the search for lower states, in our DFT code (162 atoms): 124 s on one H200.", "single points in HSE06, with the search for lower states, in our DFT code (162 atoms): 35 s on one H200.", "r²SCAN relaxation and single point, in our DFT code (162 atoms): 15 s on one H200."]}